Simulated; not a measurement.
{"formula": "Ti2O3", "space_group": "R-3c", "property": "sound speeds, the Debye temperature, and rough estimates of the thermal conductivity", "method": {"name": "Christoffel's equation for sound, starting from the crystal as relaxed in LDA", "program": "dft", "run_in": "LDA", "by_quantity": ["Debye temperature, longitudinal speed of sound, transverse speed of sound: LDA, from the elastic constants"], "in_general": "The elastic constants, from strained cells in the ground state's own method, give the speeds and the Debye temperature. Cahill's model gives the conductivity of a glass, and Slack's formula a rough one for the crystal, with no scattering calculated and the anharmonicity guessed from Poisson's ratio. In our test on 51 measured crystals, with r²SCAN's elastic constants, Slack's was typically off by a factor of 2.6, either way. The ground state's own program gives the stresses. Our own scripts fit the elastic constants to them, and apply the published formulas."}, "structure": {"cell": {"a": 4.994, "c": 13.755}, "sites": [["Ti", "12c", 0, 0, 0.1543], ["O", "18e", 0.3114, 0, 0.25]], "relaxed_in": "LDA", "starting_structure": "a measured one from the Crystallography Open Database"}, "values": {"longitudinal_sound_speed_of_a_polycrystal_in_km/s": 8.81, "shear_sound_speed_of_a_polycrystal_in_km/s": 4.38, "Debye_mean_of_the_sound_speeds_in_km/s": 4.91, "highest_sound_speed_in_any_direction_in_km/s": 8.99, "lowest_sound_speed_in_any_direction_in_km/s": 4.17, "acoustic_impedance_of_a_polycrystal_in_MRayl": 42.5, "Debye_temperature_from_the_elastic_constants_in_K": 681, "least_lattice_thermal_conductivity_at_300_K_by_Cahill's_model_in_W/(m_K)": 1.5, "lattice_thermal_conductivity_at_300_K_by_Slack's_formula_in_W/(m_K)": null}, "notes_on_the_results": {"notes": ["Sound, from the elastic constants by the DFT code's LDA: in a polycrystal 8.81 km/s lengthwise and 4.38 in shear, from a bulk modulus of 251 GPa, a shear modulus of 92.4 GPa and a density of 4.82 g/cm³. Its acoustic impedance is 42.5 MRayl.", "The three waves' speeds in km/s are 8.84, 4.64 and 4.17 along a; 8.57, 4.55 and 4.55 along c. Over all directions they range from 4.17 to 8.99.", "Debye temperature: 681 K, from a mean speed of 4.91 km/s, which is over the single crystal's directions and weights the slowest waves most.", "Cahill's model gives 1.50 W/(m K) at 300 K for the conductivity that its lattice would have as a glass, which is roughly the least that it could have.", "In LDA it is a metal, whose electrons carry and scatter heat, so Slack's estimate is left out."]}, "run_times": {"this_calculation": ["LDA relaxation in a fixed cell for the elastic constants, 4 runs (10 atoms, 14×14×14 k-mesh): from 47 s to 95 s (both of those: 5 steps) on 16 vCPUs, summing to 5.0 min."]}}